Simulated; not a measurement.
{"material": "amorphous La₈₀Ti₂₀ oxide", "nominal_atomic_percent": {"La": 30.77, "O": 61.54, "Ti": 7.69}, "how_its_cells_were_made": "The learned potential PET-MAD-S 1.6 cooled 6 melts of about 98 atoms (starting temperature 3600 to 4300 K) at 79 to 94 K/ps, with its pressure corrected to DFT's, to 45% of their starting temperature, and then to 300 K in a few ps. VASP, in r²SCAN+rVV10 without spin, then relaxed each glass's atoms and volume at 0 K. Springs kept the hot anions from pairing. So fast a quench leaves more disorder than a real glass has, and the composition may really crystallise or unmix.", "cell": "Number 5 of 6. One cell's values scatter about the glass's.", "atoms_in_the_cell": {"La": 30, "O": 61, "Ti": 8}, "structure": {"method": "A learned potential's quench, last relaxed in r²SCAN+rVV10 by our DFT code.", "cubic_cell_side_angstrom": 11.617, "positions_angstrom": {"La": [[5.61, 5.68, 4.76], [2.52, 4.5, 6.22], [7.64, 11.19, 0.95], [11.21, 8.25, 6.0], [1.84, 5.09, 10.65], [0.01, 10.55, 3.07], [2.26, 9.42, 0.2], [2.23, 1.77, 3.5], [8.25, 3.2, 6.52], [4.55, 10.46, 2.72], [5.06, 1.6, 6.57], [10.63, 4.95, 4.11], [8.51, 10.8, 8.45], [8.79, 6.8, 9.76], [2.44, 10.92, 6.09], [5.42, 4.98, 8.42], [4.26, 2.66, 0.45], [5.02, 7.16, 0.19], [2.34, 1.87, 8.8], [2.8, 7.55, 8.41], [5.59, 8.95, 6.82], [8.15, 8.14, 3.34], [7.88, 5.03, 1.42], [6.13, 2.34, 3.15], [8.29, 11.51, 4.94], [11.39, 1.87, 6.38], [2.44, 5.04, 2.49], [7.54, 2.5, 10.28], [4.71, 11.12, 9.99], [0.44, 1.2, 0.18]], "O": [[11.42, 1.3, 2.45], [0.84, 6.29, 6.9], [6.55, 6.23, 10.26], [9.83, 3.84, 2.23], [10.33, 4.3, 6.28], [5.46, 0.67, 1.43], [8.94, 4.7, 10.89], [9.58, 3.18, 8.71], [9.8, 6.59, 7.64], [3.09, 8.14, 2.31], [7.0, 10.17, 2.97], [2.6, 2.08, 6.38], [2.06, 2.75, 1.27], [6.51, 6.89, 2.07], [4.17, 0.54, 4.38], [0.58, 6.81, 3.44], [4.85, 3.99, 6.23], [7.24, 4.39, 3.7], [2.36, 0.05, 10.62], [3.79, 5.05, 0.48], [0.76, 3.66, 7.69], [9.83, 2.29, 4.52], [8.29, 1.11, 2.57], [3.96, 9.09, 4.85], [1.31, 9.12, 4.62], [3.91, 0.02, 7.82], [2.14, 11.11, 2.07], [0.78, 0.36, 4.87], [4.09, 3.49, 3.17], [0.64, 2.97, 10.34], [10.43, 9.67, 7.68], [0.04, 8.81, 1.16], [4.58, 6.77, 7.05], [9.29, 0.81, 6.9], [0.47, 9.15, 10.18], [0.65, 5.79, 0.94], [4.43, 2.21, 9.85], [6.88, 10.9, 6.75], [7.3, 5.44, 6.82], [9.84, 9.69, 4.37], [10.58, 11.12, 9.96], [1.15, 3.86, 4.25], [4.5, 9.06, 8.89], [1.41, 9.26, 7.52], [3.1, 4.99, 8.69], [7.14, 0.13, 10.26], [6.67, 2.87, 8.17], [6.92, 7.65, 5.26], [10.12, 10.9, 1.0], [4.68, 9.6, 0.33], [11.2, 5.39, 9.59], [0.82, 0.25, 7.89], [8.98, 8.95, 10.88], [6.94, 1.75, 5.2], [3.2, 6.26, 4.45], [2.83, 7.34, 10.71], [9.83, 2.2, 11.31], [7.73, 8.21, 7.83], [9.68, 6.71, 2.07], [9.43, 6.91, 5.05], [6.59, 3.24, 0.69]], "Ti": [[11.43, 7.09, 1.82], [10.39, 3.61, 10.23], [10.53, 9.75, 11.25], [11.24, 5.16, 7.7], [2.7, 8.01, 4.05], [8.23, 6.95, 6.54], [9.83, 2.12, 2.74], [0.22, 10.27, 8.64]]}}, "density": {"method": "The volume that VASP's r²SCAN+rVV10 gave after the learned potential's quench.", "known_error": "It was 4% from the measured density (root mean square) in 45 oxide glasses and dense films.", "g_per_cm3": 5.85}, "thermal_conductivity": {"method": "Calculated by the harmonic theory of Allen and Feldman, in r²SCAN+rVV10 without spin, by our plane-wave PAW DFT code. That relaxed the cell's atoms again at its volume, to 0.003 eV/Å, and found its force constants by perturbation theory, at 500 eV and Γ. They were interpolated to 4×4×4 wavevectors, with the long-ranged forces of the Born charges. A mode's diffusivity sums its couplings to the others by the heat flux, and we gave that sum's delta function a Gaussian's standard deviation of 0.87 meV, which is four spacings of the lower half of the modes. The modes have Bose–Einstein statistics, and the structure is frozen at every temperature. Anharmonicity, the long free paths of sound waves, any electrons' heat and a film's interfaces are left out.", "known_error": "It usually reads low, and it failed its check on films. For about 55 bulk oxide glasses at room temperature, it gave a median 0.8 of the measured value, and 0.65 to 1.1 for eight in ten. About a quarter of those were measured as diffusivities, which we multiplied by our own heat capacities. For 19 oxide and nitride films the median was 0.8 too, but that range was 0.5 to 1.6, and it predicted the changes between one laboratory's films no better than assuming none. In–Zn and In–Ga–Zn oxides read 0.45 to 0.75, and no oxide of Hf or Zr could be checked. Other temperatures are nearly unchecked, and the cold values can be much lower still, as Si₃N₄'s was at 100 K.", "at_300_k_w_per_m_k": 0.75, "along_x_y_and_z_at_300_k_w_per_m_k": [0.743, 0.727, 0.779], "by_temperature_w_per_m_k": {"100 K": 0.428, "150 K": 0.563, "200 K": 0.651, "250 K": 0.71, "300 K": 0.75, "400 K": 0.797, "500 K": 0.822, "600 K": 0.837}}, "dielectric_response": {"method": "Perturbation theory in r²SCAN+rVV10 by our DFT code, on a shifted 2×2×2 mesh, with the ions' part from the harmonic modes at Γ. One soft mode can dominate that part in a cell.", "known_error": "These weren't themselves checked against measurements. In 356 oxide cells both constants were a median 2% above those of a method in VASP, whose static constant erred by about 25% against measured oxides. That one was 1.6 to 1.8 times too high for five of nine films with much La or Zr, and only 0.4 to 0.6 of the four highest measured constants, those of Nb₂O₅, SrTa₂O₆, LaLuO₃ and a bismuth borate.", "electronic_dielectric_constant": 4.35, "static_dielectric_constant": 25.7, "mean_born_charges_e": {"La": 4.14, "O": -2.58, "Ti": 4.13}}, "run_times": ["r²SCAN+rVV10 relaxation, perturbation theory with a field and Allen–Feldman sums in our DFT code (99 atoms): 783 s on 16 vCPUs (AMD EPYC)."]}